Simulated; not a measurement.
{"formula": "TlCr3S5", "space_group": "C2/m", "property": "magnetic ordering temperature, exchange couplings and magnons", "method": {"name": "r²SCAN fit to collinear orders' energies, with a classical Monte Carlo", "program": "The DFT code and UppASD 6.0.2", "known_error": "On insulators in our tests, it came within a quarter of the measured ordering temperature for 8 of 17, and was mostly too high."}, "notes": ["These values belong to the calculated collinear order, which may well not be the real one, and another order would have others.", "The couplings are from the energies of collinear orders, with the relaxed crystal held. 44 runs were made, in cells of up to 54 atoms. The k-meshes have 72 to 192 points.", "The Curie–Weiss temperature is much rougher than an ordering temperature, and can have the wrong sign where couplings compete.", "A coupling's neighbours are the number of such pairs that an atom of its first site has, on average.", "With the same couplings, quantum spins S would have mean-field and Curie–Weiss temperatures (S + 1)/S times as large as these classical ones.", "For Cr, Mn, Fe and Ni, r²SCAN's couplings are about 1.2 to 2.2 times too strong (judging by Alaei et al., arXiv:2504.15764). Classical spins order too low, which partly hides that in the temperature.", "An element's sites are numbered as they come in the structure.", "The values leave out spin–orbit coupling.", "The remaining notes are on the crystal's structure and ground state.", "r²SCAN can choose the wrong magnetic order, or give one to a crystal that really has none."], "caution": "The crystal's structure or ground state is in some doubt; see the notes after the results.", "values": {"curie_temperature_K": 88, "mean_field_temperature_K": 247, "curie_weiss_temperature_K": 4.8, "model_keeps_the_order": true, "magnon_bandwidth_meV": 65, "mean_spins_with_what_they_induce_μB": {"Cr1": 3.0, "Cr2": 3.0, "Cr3": 3.0, "Cr4": 3.0}, "chief_couplings": [{"pair": "Cr3–Cr4", "distance_Å": 2.91, "neighbours": 1, "spins": "opposed", "J_meV": -31.9}, {"pair": "Cr3–Cr4", "distance_Å": 4.55, "neighbours": 2, "spins": "opposed", "J_meV": 0.8}, {"pair": "Cr3–Cr4", "distance_Å": 6.09, "neighbours": 2, "spins": "opposed", "J_meV": 0.12}, {"pair": "Cr3–Cr4", "distance_Å": 6.65, "neighbours": 1, "spins": "opposed", "J_meV": -0.5}, {"pair": "Cr3–Cr4", "distance_Å": 7.23, "neighbours": 2, "spins": "opposed", "J_meV": 0.41}, {"pair": "Cr2–Cr4", "distance_Å": 3.37, "neighbours": 4, "spins": "opposed", "J_meV": -7.7}, {"pair": "Cr2–Cr4", "distance_Å": 5.99, "neighbours": 4, "spins": "opposed", "J_meV": 0.6}, {"pair": "Cr3–Cr3", "distance_Å": 3.46, "neighbours": 2, "spins": "parallel", "J_meV": 10.4}, {"pair": "Cr3–Cr3", "distance_Å": 3.5, "neighbours": 2, "spins": "parallel", "J_meV": 7.8}, {"pair": "Cr3–Cr3", "distance_Å": 6.04, "neighbours": 2, "spins": "parallel", "J_meV": 0.41}, {"pair": "Cr3–Cr3", "distance_Å": 7.0, "neighbours": 2, "spins": "parallel", "J_meV": -1.7}, {"pair": "Cr1–Cr1", "distance_Å": 3.5, "neighbours": 2, "spins": "parallel", "J_meV": 5.3}, {"pair": "Cr1–Cr1", "distance_Å": 7.0, "neighbours": 2, "spins": "parallel", "J_meV": -1.7}, {"pair": "Cr2–Cr2", "distance_Å": 3.5, "neighbours": 2, "spins": "parallel", "J_meV": -1.1}, {"pair": "Cr4–Cr4", "distance_Å": 3.5, "neighbours": 2, "spins": "parallel", "J_meV": 9.8}, {"pair": "Cr4–Cr4", "distance_Å": 5.75, "neighbours": 1, "spins": "parallel", "J_meV": -0.3}, {"pair": "Cr4–Cr4", "distance_Å": 6.29, "neighbours": 1, "spins": "parallel", "J_meV": 1.0}, {"pair": "Cr4–Cr4", "distance_Å": 6.73, "neighbours": 2, "spins": "parallel", "J_meV": -2.8}, {"pair": "Cr4–Cr4", "distance_Å": 7.2, "neighbours": 2, "spins": "parallel", "J_meV": -0.9}, {"pair": "Cr1–Cr4", "distance_Å": 3.6, "neighbours": 4, "spins": "parallel", "J_meV": 9.6}, {"pair": "Cr1–Cr4", "distance_Å": 6.12, "neighbours": 4, "spins": "parallel", "J_meV": -0.5}, {"pair": "Cr1–Cr3", "distance_Å": 4.42, "neighbours": 4, "spins": "opposed", "J_meV": 2.5}, {"pair": "Cr1–Cr3", "distance_Å": 5.93, "neighbours": 2, "spins": "opposed", "J_meV": -0.08}, {"pair": "Cr1–Cr3", "distance_Å": 6.89, "neighbours": 4, "spins": "opposed", "J_meV": 0.16}, {"pair": "Cr1–Cr2", "distance_Å": 6.0, "neighbours": 2, "spins": "opposed", "J_meV": -0.23}, {"pair": "Cr1–Cr2", "distance_Å": 6.95, "neighbours": 4, "spins": "opposed", "J_meV": -1.0}, {"pair": "Cr2–Cr3", "distance_Å": 6.6, "neighbours": 4, "spins": "parallel", "J_meV": -0.2}, {"pair": "Cr2–Cr3", "distance_Å": 6.75, "neighbours": 2, "spins": "parallel", "J_meV": 0.6}]}, "measured": ["Measured on TlCr3S5 (phase not stated): Curie-Weiss temperature -259 K (powder, magnetic susceptibility)."], "structure": {"cell": {"a": 19.435, "b": 3.501, "c": 12.006, "beta": 122.22}, "sites": [["Tl", "4i", 0.2372, 0, 0.3238], ["Cr", "2a", 0, 0, 0], ["Cr", "2c", 0, 0, 0.5], ["Cr", "4i", 0.3364, 0, 0.1122], ["Cr", "4i", 0.4866, 0, 0.7273], ["S", "4i", 0.0763, 0, 0.8933], ["S", "4i", 0.0911, 0, 0.4179], ["S", "4i", 0.2443, 0, 0.8818], ["S", "4i", 0.4204, 0, 0.8462], ["S", "4i", 0.422, 0, 0.3505]], "relaxed_in": "r²SCAN", "starting_structure": "a calculated one from the Materials Project"}, "ground_state": {"method": "r²SCAN", "program": "dft", "energy_above_hull_meV_per_atom": 0, "magnetic_order": "ferrimagnetic", "kind_of_order_is_decided_in_this_method": false}, "notes_on_the_results": {"notes": ["They are fitted to E = −Σ J e·e over pairs of unit vectors, so a positive J favours parallel spins. There are 33 couplings, out to 7.2 Å, which take in those of longer bonds. Of the couplings, 5 are too small to tell from none, and taken as none. The fit misses the energies by 0.12 meV per spin, where those energies span 48 meV per spin.", "All of one atom's couplings add up to: Cr1 +37.8, Cr2 +31.1, Cr3 +58.8, Cr4 +75.1 meV. In such a sum each counts as positive where it favours this order. In the model, parallel spins lie 27 meV per spin above this order, with the structure held.", "In the model this order is stable against every small turn, so no spiral, canting or other order lies lower.", "The magnons are from linear spin-wave theory without anisotropy, and long waves travel at 4.6 km/s in the fastest direction and 1.7 in the slowest.", "The remaining notes are on the crystal's structure and ground state.", "The magnetic order is undecided, since the lowest states are too close to rank with confidence.", "Against the structure on which the magnetic orders were first compared, the lowest one's relaxation shifts atoms by up to 0.09 Å.", "Without a U, the gap in r²SCAN of a compound with moments on an open d shell can be several times too narrow."]}, "run_times": {"this_property": ["r²SCAN single point, 19 runs (spin-polarised): from 77 s (18 atoms, 192 k-points) to 9.4 min (36 atoms, 96 k-points) on 4 vCPUs (Intel Xeon), summing to 61 min.", "r²SCAN single point, 25 runs (spin-polarised): from 73 s (36 atoms, 96 k-points) to 14 min (54 atoms, 72 k-points) on 16 vCPUs (Intel Xeon), summing to 2.0 h.", "UppASD, classical Heisenberg Monte Carlo temperature scan with the model's ground state and spin waves (6 spins and 73 couplings per cell, supercells of some thousands of spins): 26 s on 16 vCPUs (AMD EPYC).", "Together these used 37 vCPU-hours."]}}